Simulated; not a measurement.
{"formula": "BaAg2SnGe", "space_group": "P4/nmm", "property": "Bader charges", "method": {"name": "r²SCAN, with Bader's analysis of the density", "program": "our DFT code", "known_error": "In our tests on over 100 crystals, our DFT code's and VASP's mean charges of an element differed by 0.01 e in the median, and by about 0.3 e at most, in perchlorates, where our DFT code's match a calculation with all the electrons."}, "notes": ["Sites are numbered by element in the order of the structure's list, and are given only where an element's atoms differ by 0.05 e or more.", "A Bader charge is not an oxidation state: in a salt it's usually smaller, and in an alloy it also counts how the atoms share the space.", "Our own script averages the atoms' charges, and gives any maximum of the density on a bond between two like atoms of a non-metal or metalloid to those atoms.", "Electrons between the atoms, as in an electride, count as an atom's unless the density has a maximum there.", "The values leave out spin–orbit coupling."], "structure": {"origin_choice": 2, "cell": {"a": 4.661, "c": 11.411}, "sites": [["Ba", "2c", 0.25, 0.25, 0.2334], ["Ag", "2a", 0.75, 0.25, 0], ["Ag", "2c", 0.25, 0.25, 0.6491], ["Sn", "2b", 0.75, 0.25, 0.5], ["Ge", "2c", 0.25, 0.25, 0.8805]], "relaxed_in": "r²SCAN", "starting_structure": "a calculated one from the Open Quantum Materials Database"}, "values": {"mean_charges_e": {"Ba": 1.29, "Ag": -0.4, "Sn": -0.09, "Ge": -0.4}, "charges_of_unlike_sites_e": {"Ag1": -0.28, "Ag2": -0.51}, "mean_basin_volumes_Å3": {"Ba": 26.8, "Ag": 23.0, "Sn": 27.6, "Ge": 23.4}}, "ground_state": {"method": "r²SCAN", "program": "our DFT code", "energy_above_hull_meV_per_atom": 51, "magnetic_order": "none"}, "run_times": {"this_property": ["Our DFT code, r²SCAN single point with Bader charges (10 atoms, 384 k-points): 60 s on 4 vCPUs (Intel Xeon)."]}}